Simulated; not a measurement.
{"material": "amorphous SiO₂/largely crystalline HfO₂ with an oxide layer of 75% Mo and 25% In", "family": "dipole layers between amorphous silica and largely crystalline hafnia", "design": {"dopant": "Mo", "codopant": "In", "share": 25}, "added_cations_1e14_per_cm2": {"In": 1.81, "Mo": 5.44}, "method": "Learned potentials made this structure. NEP89 quenched the two films, and PET-MAD relaxed them, and then, with every mass set to 25 u, melted the middle of the stack at 5000 K, held it at 3200 K for 4.5 ps, cooled it to 1400 K in 9 ps and then to 100 K, and relaxed it. r²SCAN at 500 eV (PAW, Γ point, dipole correction) then relaxed it for up to 12 steps, towards 0.12 eV/Å. Atoms tagged 0 stayed where the potentials put them, and those tagged 2 moved as one body. The undoped stacks' and crystalline oxides' values were calculated beforehand in the DFT code, with the same PAW files. A threshold shift is the vacuum step of a blank, which is the same stack with a layer of HfO₂, less this stack's.", "check_against_measurements": "This method missed its check: for six elements, differences between mean shifts were 0.32 V off, where 0.25 was allowed and predicting no change gives 0.44. That supports a large change's direction, and not its size. The other quantities are unchecked. No measured shift was compared for In. No measured shift was compared for Mo.", "limits": "There is no silicon channel, gate metal or fixed charge, and the layer was put at the interface by hand. The potentials have no explicit long-range electrostatics. PET-MAD's energies favour large dipoles more than r²SCAN's do, so it probably exaggerates differences between layers. The slab's free faces can set its gap. The melt's height is fixed by an assumed volume for each oxide, which the added thickness mostly repeats.", "note": "This is one small glass. Its step scatters from glass to glass by 0.6 to 1.2 V, depending on the layer, so only the mean of many is a prediction. A state's shares are as the DFT code divides it among the atoms, and another division would give other shares.", "zero_of_the_shifts": "The blank only adds HfO₂ to HfO₂, which should shift nothing, yet its vacuum step lies 0.26 ± 0.05 V from that of the stack with no layer, for an unknown cause. So the zero of these shifts is unsure by about that much, and those from the blank were mostly more negative than the measured ones.", "threshold_shift_of_all_cells_V": {"mean": -0.289, "standard_error": 0.073, "cells": 125, "mean_from_the_stack_with_no_layer": -0.028}, "r2SCAN": {"vacuum_step_hafnia_less_silica_eV": -1.375, "slab_gap_eV": 2.541, "highest_filled_state_shares": {"Si": 0.0, "O": 0.95, "Hf": 0.05, "In": 0.0, "Mo": 0.0}, "lowest_empty_state_shares": {"Si": 0.0, "O": 0.39, "Hf": 0.04, "In": 0.01, "Mo": 0.56}, "threshold_shift_V": -0.319, "largest_force_left_eV_per_angstrom": 0.088, "dopants": {"In": {"effective_coordination_number": 5.63, "oxygen_bond_angstrom": 2.167, "share_of_its_oxygens_on_Si": 0.17, "share_of_its_oxygens_on_Hf": 0.33}, "Mo": {"effective_coordination_number": 4.1, "oxygen_bond_angstrom": 1.792, "share_of_its_oxygens_on_Si": 0.12, "share_of_its_oxygens_on_Hf": 0.54}}, "Si_O_Si_bridges": 45, "oxygens_on_one_Si": 6, "O_O_bonds": 0}, "structure_from_the_learned_potentials": {"cell_angstrom": [10.5, 10.5, 31.0], "elements": "Si O O O O O Si O O O O O Si Si O Si O O O Si O O O Si O Si Si Si O O Si Si O Si Si Si O O O Si Si O Si O O Si O O O O O Si O Si O O O O Si O Si O Si O O O O O O O O O O O O O O O Hf Hf O O O O O Hf Hf Hf Hf O O O O O O O Hf O Hf Hf O Hf O Hf Hf O O O O O Hf O O O O O O Hf O O O Hf O O Hf Hf O Hf O O Hf O Hf Hf O Hf O O O O O O Hf Hf O O In O Mo O O O O O Mo O O O O In O O Mo O O O O O Mo O Mo O Mo", "tags": "11011111001111111000010010000111011000100000100000101010101000101110011111122212122121211121221121222221222111211212211212111112221221221112221111111111111111111111111111111", "positions_angstrom": [[3.181, 1.931, 11.731], [0.446, 3.686, 12.222], [5.498, 1.942, 8.059], [5.468, 7.868, 12.005], [1.682, 1.357, 12.121], [1.143, 8.128, 14.214], [0.62, 6.655, 13.646], [2.255, 9.417, 16.631], [8.62, 5.064, 6.959], [3.021, 6.167, 8.265], [6.7, 1.96, 13.009], [7.803, 3.691, 11.355], [6.452, 8.903, 11.223], [0.263, 2.112, 11.853], [3.483, 6.882, 10.697], [8.385, 7.44, 12.808], [5.795, 5.498, 10.692], [2.45, 4.68, 6.056], [6.457, 4.384, 8.288], [3.416, 8.642, 6.52], [3.221, 0.674, 7.699], [8.151, 5.722, 9.6], [1.993, 8.897, 7.316], [6.089, 3.212, 7.237], [9.971, 7.104, 12.625], [8.752, 9.887, 7.581], [2.376, 6.126, 6.75], [6.188, 8.374, 8.071], [5.011, 3.895, 6.233], [4.212, 1.284, 12.78], [2.296, 6.45, 9.686], [8.052, 2.735, 12.635], [9.232, 0.253, 6.282], [7.393, 5.225, 10.959], [1.747, 4.564, 11.834], [0.744, 7.982, 7.843], [3.233, 3.182, 8.052], [9.786, 8.64, 7.754], [1.14, 7.562, 9.382], [7.53, 5.58, 8.075], [8.826, 3.444, 6.86], [0.48, 1.343, 7.899], [0.002, 1.269, 6.34], [3.533, 9.895, 5.49], [3.032, 3.56, 11.897], [3.462, 3.5, 6.452], [7.404, 2.807, 6.389], [4.726, 8.61, 7.453], [8.807, 0.345, 8.9], [3.287, 2.171, 5.546], [7.966, 8.586, 11.714], [3.953, 1.818, 8.601], [3.684, 1.631, 10.188], [2.821, 0.724, 6.093], [1.601, 5.142, 10.333], [9.991, 2.781, 5.933], [9.318, 1.712, 12.464], [9.069, 2.975, 8.402], [4.813, 6.485, 11.513], [6.768, 6.92, 7.653], [9.789, 1.638, 8.959], [0.836, 6.633, 6.912], [5.712, 0.652, 12.999], [7.237, 9.408, 7.407], [6.046, 10.406, 11.579], [0.055, 1.933, 10.29], [1.803, 5.831, 12.866], [3.229, 7.18, 5.839], [1.272, 0.677, 5.579], [7.698, 6.054, 12.308], [8.021, 7.838, 14.314], [6.216, 8.606, 9.656], [9.04, 5.367, 21.9], [9.199, 3.492, 19.993], [3.502, 1.68, 21.861], [10.099, 5.375, 25.461], [2.042, 5.381, 25.5], [7.61, 3.633, 23.692], [9.324, 7.114, 17.565], [0.894, 0.125, 25.081], [0.758, 8.734, 21.159], [10.136, 3.624, 23.504], [2.043, 8.874, 25.5], [4.493, 1.634, 17.285], [4.843, 5.387, 25.442], [10.061, 0.25, 21.219], [3.474, 8.879, 23.966], [0.055, 3.95, 21.444], [1.103, 5.156, 16.555], [6.445, 4.803, 21.364], [4.845, 1.886, 25.444], [9.093, 7.481, 19.501], [10.136, 7.127, 23.504], [4.885, 7.131, 23.484], [0.941, 1.922, 21.723], [10.147, 5.103, 17.83], [8.727, 5.382, 23.988], [1.333, 3.578, 19.896], [8.726, 1.882, 23.988], [0.894, 7.127, 25.083], [7.612, 7.134, 23.693], [6.135, 0.135, 25.076], [4.844, 8.884, 25.44], [2.402, 7.475, 21.102], [0.895, 3.626, 25.083], [2.356, 0.127, 23.682], [4.884, 3.63, 23.487], [6.328, 6.826, 19.51], [8.698, 10.497, 19.776], [3.779, 5.977, 21.571], [6.136, 3.634, 25.075], [0.959, 5.937, 21.215], [1.491, 3.231, 17.138], [7.284, 5.384, 25.505], [3.116, 0.234, 19.921], [2.358, 3.63, 23.685], [10.099, 8.883, 25.46], [2.925, 7.598, 17.435], [9.642, 8.948, 16.352], [2.045, 1.876, 25.5], [3.562, 8.897, 21.918], [6.136, 7.134, 25.072], [2.807, 5.581, 17.55], [7.779, 5.835, 17.104], [4.848, 10.476, 21.29], [10.491, 2.906, 18.507], [7.519, 8.297, 17.64], [3.475, 1.879, 23.968], [7.286, 1.886, 25.51], [7.608, 0.136, 23.694], [5.631, 6.563, 21.521], [7.283, 8.886, 25.506], [3.474, 5.382, 23.968], [7.507, 8.964, 19.701], [2.355, 7.13, 23.681], [8.726, 8.885, 23.986], [8.771, 8.912, 21.812], [8.826, 1.878, 21.896], [6.101, 8.711, 21.194], [4.883, 0.132, 23.487], [10.103, 1.876, 25.457], [10.134, 0.123, 23.501], [9.851, 7.206, 21.391], [7.289, 3.015, 20.996], [5.717, 5.776, 15.461], [0.183, 5.714, 14.87], [3.578, 3.585, 17.544], [3.616, 2.8, 19.486], [0.788, 9.282, 15.606], [3.023, 7.83, 19.329], [7.136, 0.334, 17.062], [5.896, 10.218, 14.276], [6.115, 1.518, 21.384], [8.401, 0.792, 14.925], [4.202, 5.619, 14.684], [0.638, 0.308, 14.932], [0.87, 7.239, 17.067], [8.419, 3.527, 14.058], [3.416, 4.155, 15.317], [7.424, 9.403, 15.479], [9.276, 2.585, 16.87], [0.653, 1.149, 19.424], [6.174, 6.351, 17.757], [4.978, 7.584, 17.184], [3.211, 6.942, 15.259], [5.343, 4.83, 17.95], [6.574, 2.709, 16.144], [5.781, 10.371, 19.269], [2.409, 1.815, 20.385], [4.492, 5.647, 12.881], [6.02, 1.229, 18.056], [6.793, 2.532, 18.984], [8.146, 2.407, 15.515]]}, "structure_after_r2SCAN": {"cell_angstrom": [10.5, 10.5, 31.0], "elements": "Si O O O O O Si O O O O O Si Si O Si O O O Si O O O Si O Si Si Si O O Si Si O Si Si Si O O O Si Si O Si O O Si O O O O O Si O Si O O O O Si O Si O Si O O O O O O O O O O O O O O O Hf Hf O O O O O Hf Hf Hf Hf O O O O O O O Hf O Hf Hf O Hf O Hf Hf O O O O O Hf O O O O O O Hf O O O Hf O O Hf Hf O Hf O O Hf O Hf Hf O Hf O O O O O O Hf Hf O O In O Mo O O O O O Mo O O O O In O O Mo O O O O O Mo O Mo O Mo", "tags": "11011111001111111000010010000111011000100000100000101010101000101110011111122212122121211121221121222221222111211212211212111112221221221112221111111111111111111111111111111", "positions_angstrom": [[3.187, 1.964, 11.731], [0.464, 3.726, 12.21], [5.498, 1.942, 8.059], [5.475, 7.953, 12.009], [1.686, 1.4, 12.113], [1.117, 8.176, 14.197], [0.626, 6.697, 13.629], [2.206, 9.669, 16.51], [8.62, 5.064, 6.959], [3.021, 6.167, 8.265], [6.697, 2.052, 13.001], [7.818, 3.775, 11.366], [6.468, 8.964, 11.207], [0.261, 2.152, 11.864], [3.489, 6.923, 10.705], [8.41, 7.536, 12.793], [5.797, 5.563, 10.72], [2.45, 4.68, 6.056], [6.457, 4.384, 8.288], [3.416, 8.642, 6.52], [3.221, 0.674, 7.699], [8.146, 5.76, 9.599], [1.993, 8.897, 7.316], [6.089, 3.212, 7.237], [9.979, 7.124, 12.596], [8.752, 9.887, 7.581], [2.376, 6.126, 6.75], [6.188, 8.374, 8.071], [5.011, 3.895, 6.233], [4.222, 1.316, 12.774], [2.312, 6.473, 9.688], [8.052, 2.825, 12.651], [9.232, 0.253, 6.282], [7.398, 5.305, 10.977], [1.771, 4.6, 11.839], [0.744, 7.982, 7.843], [3.233, 3.182, 8.052], [9.786, 8.64, 7.754], [1.146, 7.571, 9.382], [7.53, 5.58, 8.075], [8.826, 3.444, 6.86], [0.48, 1.343, 7.899], [0.002, 1.269, 6.34], [3.533, 9.895, 5.49], [3.053, 3.594, 11.913], [3.462, 3.5, 6.452], [7.404, 2.807, 6.389], [4.726, 8.61, 7.453], [8.807, 0.345, 8.9], [3.287, 2.171, 5.546], [7.99, 8.643, 11.66], [3.953, 1.818, 8.601], [3.685, 1.647, 10.19], [2.821, 0.724, 6.093], [1.63, 5.159, 10.332], [9.991, 2.781, 5.933], [9.318, 1.799, 12.516], [9.069, 2.975, 8.402], [4.82, 6.559, 11.541], [6.768, 6.92, 7.653], [9.789, 1.638, 8.959], [0.836, 6.633, 6.912], [5.736, 0.726, 12.982], [7.237, 9.408, 7.407], [6.087, 10.474, 11.57], [0.012, 1.928, 10.314], [1.811, 5.877, 12.856], [3.229, 7.18, 5.839], [1.272, 0.677, 5.579], [7.687, 6.152, 12.321], [8.106, 8.038, 14.28], [6.201, 8.63, 9.652], [9.036, 5.758, 21.992], [9.197, 3.861, 20.082], [3.503, 2.055, 21.969], [10.083, 5.76, 25.557], [2.026, 5.766, 25.596], [7.594, 4.018, 23.788], [9.328, 7.43, 17.666], [0.878, 0.51, 25.177], [0.746, 9.143, 21.289], [10.12, 4.009, 23.6], [2.027, 9.259, 25.597], [4.485, 1.978, 17.436], [4.828, 5.772, 25.538], [10.064, 0.624, 21.313], [3.458, 9.264, 24.062], [0.04, 4.332, 21.54], [1.08, 5.428, 16.643], [6.442, 5.172, 21.433], [4.829, 2.271, 25.54], [9.13, 7.86, 19.591], [10.12, 7.512, 23.6], [4.869, 7.516, 23.58], [0.955, 2.328, 21.836], [10.148, 5.442, 17.94], [8.711, 5.767, 24.084], [1.303, 3.944, 19.985], [8.71, 2.267, 24.084], [0.878, 7.512, 25.179], [7.596, 7.519, 23.789], [6.119, 0.52, 25.172], [4.828, 9.269, 25.536], [2.391, 7.885, 21.139], [0.88, 4.011, 25.179], [2.34, 0.512, 23.779], [4.868, 4.015, 23.584], [6.338, 7.182, 19.604], [8.702, 10.856, 19.863], [3.783, 6.411, 21.601], [6.12, 4.018, 25.172], [0.963, 6.335, 21.296], [1.514, 3.541, 17.277], [7.268, 5.769, 25.601], [3.134, 0.651, 19.986], [2.342, 4.015, 23.782], [10.083, 9.268, 25.556], [2.918, 7.916, 17.43], [9.598, 9.181, 16.336], [2.03, 2.261, 25.596], [3.544, 9.291, 21.994], [6.12, 7.519, 25.169], [2.782, 5.917, 17.621], [7.803, 6.159, 17.212], [4.829, 10.861, 21.366], [10.473, 3.224, 18.619], [7.517, 8.587, 17.727], [3.459, 2.264, 24.065], [7.27, 2.271, 25.606], [7.592, 0.521, 23.79], [5.638, 6.94, 21.613], [7.268, 9.27, 25.602], [3.458, 5.766, 24.064], [7.512, 9.326, 19.811], [2.34, 7.514, 23.777], [8.71, 9.27, 24.083], [8.745, 9.277, 21.9], [8.818, 2.263, 21.982], [6.096, 9.077, 21.288], [4.867, 0.517, 23.583], [10.088, 2.261, 25.553], [10.118, 0.508, 23.597], [9.852, 7.587, 21.495], [7.279, 3.376, 21.054], [5.834, 6.168, 15.504], [0.221, 5.773, 14.876], [3.601, 3.932, 17.683], [3.62, 3.256, 19.654], [0.742, 9.405, 15.515], [2.871, 8.231, 19.317], [7.049, 0.534, 17.091], [5.945, 10.313, 14.271], [6.111, 1.888, 21.46], [8.405, 1.055, 15.047], [4.322, 5.851, 14.758], [0.557, 0.361, 14.705], [0.85, 7.522, 16.999], [8.382, 3.696, 14.035], [3.645, 4.384, 15.484], [7.473, 9.593, 15.499], [9.359, 2.941, 16.878], [0.637, 1.501, 19.56], [6.197, 6.712, 17.847], [4.96, 7.911, 17.272], [3.269, 7.146, 15.285], [5.359, 5.196, 18.032], [6.621, 2.963, 16.261], [5.805, 10.727, 19.372], [2.417, 2.216, 20.496], [4.506, 5.759, 12.933], [6.05, 1.541, 18.101], [6.859, 2.821, 19.046], [8.18, 2.684, 15.577]]}, "run_times": ["melt and quench of 2 cells with the learned potential PET-MAD, 64 runs (173 atoms): 3,303 to 6,552 s each on 4 vCPUs (AMD EPYC).", "r²SCAN relaxation, 128 runs (173 atoms): 122 to 1,024 s each on 16 vCPUs (AMD EPYC, Intel Xeon).", "HSE06 single point, 3 runs (173 atoms): 577 to 1,211 s each on 16 vCPUs (AMD EPYC, Intel Xeon)."]}